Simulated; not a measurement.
{"guest": "Ag", "face": "Ir(211)", "about": "Ag in place of Ir, from the face inwards. That bears on whether it gathers at the face of a growing film of Ir, or is buried in it. The face was cut from the crystal with a = 3.86 Å. It has (111) terraces three atoms wide, between (100) steps.", "method": "Plane-wave PAW DFT in VASP 6.6.1, with its usual datasets at 450 eV. rev-vdW-DF2 made the structures, from the proposals of the learned potential PET-MAD. RPBE, BEEF-vdW and r²SCAN+rVV10 are single points on those, with all lengths scaled to each one's own lattice. The face is an ideal one, in a small cell with no other defect, and energies are electronic unless they say otherwise. The slab is Ir56, 10.1 Å thick with its lowest 16 atoms held, in a cell of 0.73 nm² by 23.7 Å. Its k-mesh is 3×3 for structures and 4×4 shifted for energies, which are extrapolated from a Gaussian smearing of 0.2 eV, and have a dipole correction. The slab's runs have no spin, and each state was tested for a magnet from one start in rev-vdW-DF2. Against rev-vdW-DF2's, lengths are +0.7% in RPBE, +0.6% in BEEF-vdW, -0.4% in r²SCAN+rVV10. The guest is counted from solid Ag, and the atom that it replaces from solid Ir.", "search": "One Ir atom was replaced in each of 4 of its planes. At each site, PET-MAD relaxed 32 starts up to 1.5 Å off the site, and DFT the lowest one or two that stayed within 2.4 Å of it and left the other atoms on theirs. Any structure in which whole planes of the film had slid was set aside, even if lower, since these values are for the unfaulted film. The guest may be lower between the atoms, on top of the face, or where a neighbour has filled the site, none of which is sought here, and nor is any barrier.", "known_errors": ["Our check against measurements, mostly quoted ones, had only lone atoms in pure metals, with no halogen and only two on a lattice site. It added the interstitials' zero-point energies. For the deepest H's energy against the enthalpy of solution in the bulk, in 14 cases (H), rev-vdW-DF2 was off by a mean 0.11 eV (24% of their mean size), and by 21% in the changes between them, which met our mark. The first figure is 42% in RPBE, 52% in BEEF-vdW and 23% in r²SCAN+rVV10. For the face's state against the deepest, beside the enthalpy of segregation, in 15 cases (C, S, Si and H), rev-vdW-DF2 was off by a mean 0.29 eV (23% of their mean size), and by 56% in the changes between them, which missed our mark. The first figure is 25% in RPBE, 25% in BEEF-vdW and 30% in r²SCAN+rVV10. Those on a lattice site were off by 0.70 eV (50%) and 0.75 eV (79%), against measurements that we had marked beforehand as weak.", "In random samples, the differences between a case's states and tops moved by a mean 0.01 eV (1% of their mean size) and at most 0.10 eV, in 174 cases, with two more k-points each way in rev-vdW-DF2. Lone atoms' formation energies then moved by a mean 0.01 eV (1% of their mean size) and at most 0.14 eV, in 171 cases. The Bader charges' grid wasn't tested.", "Our DFT code, a second code with its own datasets, differed on the energies between states and tops by a mean 0.02 eV (1% of their mean size) and at most 0.14 eV, in 122 cases, and in r²SCAN+rVV10 by a mean 0.02 eV (1% of their mean size) and at most 0.15 eV, in 122 cases. It didn't repeat the formation energies.", "On lattice sites, a larger slab moved those differences in rev-vdW-DF2 by a mean 0.11 eV (13% of their mean size) and at most 0.53 eV, in 18 cases, and the formation energies by a mean 0.09 eV (5% of their mean size) and at most 0.59 eV, in 20 cases.", "Between the atoms, a larger slab moved those differences in rev-vdW-DF2 by a mean 0.08 eV (4% of their mean size) and at most 0.37 eV, in 9 cases, and the formation energies by a mean 0.05 eV (4% of their mean size) and at most 0.20 eV, in 9 cases.", "With three times the starts, on the same potential, 1 of 119 states and 1 of 15 tops were new or over 0.05 eV lower."], "sites": [{"site_under_the_outermost_atoms_Å": 0.0, "the_guest_lies": "in the site", "formation_energy_eV": {"rev-vdW-DF2": -0.46, "RPBE": -0.39, "BEEF-vdW": -0.42, "r²SCAN+rVV10": -0.43, "range": "0.07 eV, 16% of their mean size", "signs": "agree"}, "energy_over_that_at_4.6_Å_eV": {"rev-vdW-DF2": -2.01, "RPBE": -2.03, "BEEF-vdW": -2.06, "r²SCAN+rVV10": -2.02, "range": "0.05 eV, 2% of their mean size", "signs": "agree"}, "in_rev-vdW-DF2": {"move_off_the_site_Å": 0.32, "height_over_the_clean_face's_outermost_atoms_Å": 0.31, "nearest_neighbours_Å": {"Ir": [2.84, 2.84, 2.84, 2.85, 2.85, 2.87, 2.87]}, "bader_charge_e": 0.12, "largest_move_of_a_film_atom_Å": 0.09, "it_and_its_neighbours_Å": "Ag 0.00 0.00 0.31; Ir 1.71 2.24 0.00; Ir -1.85 -2.13 0.00; Ir 1.74 -1.42 -1.43; Ir -0.88 2.51 -0.72; Ir -2.64 0.36 -0.72; Ir 0.87 1.05 -2.23; Ir -0.85 -1.06 -2.23"}}, {"site_under_the_outermost_atoms_Å": 0.7, "the_guest_lies": "in the site", "formation_energy_eV": {"rev-vdW-DF2": 0.22, "RPBE": 0.26, "BEEF-vdW": 0.24, "r²SCAN+rVV10": 0.24, "range": "0.04 eV, 17% of their mean size", "signs": "agree"}, "energy_over_that_at_4.6_Å_eV": {"rev-vdW-DF2": -1.32, "RPBE": -1.38, "BEEF-vdW": -1.41, "r²SCAN+rVV10": -1.35, "range": "0.09 eV, 7% of their mean size", "signs": "agree"}, "in_rev-vdW-DF2": {"move_off_the_site_Å": 0.73, "height_over_the_clean_face's_outermost_atoms_Å": -0.04, "nearest_neighbours_Å": {"Ir": [2.77, 2.77, 2.77, 2.77, 2.86, 2.86, 3.26, 3.26, 3.35]}, "bader_charge_e": 0.15, "largest_move_of_a_film_atom_Å": 0.08, "it_and_its_neighbours_Å": "Ag 0.00 0.00 -0.04; Ir 2.72 -0.52 -0.02; Ir 1.06 -2.56 -0.03; Ir -2.39 0.16 -1.43; Ir -0.64 2.31 -1.43; Ir 1.98 1.94 -0.72; Ir -1.51 -2.33 -0.72; Ir -0.63 -1.22 -3.00; Ir 1.07 0.86 -3.00; Ir 1.95 -1.59 -2.26"}}, {"site_under_the_outermost_atoms_Å": 2.2, "the_guest_lies": "in the site", "formation_energy_eV": {"rev-vdW-DF2": 1.22, "RPBE": 1.32, "BEEF-vdW": 1.31, "r²SCAN+rVV10": 1.23, "range": "0.10 eV, 8% of their mean size", "signs": "agree"}, "energy_over_that_at_4.6_Å_eV": {"rev-vdW-DF2": -0.33, "RPBE": -0.32, "BEEF-vdW": -0.34, "r²SCAN+rVV10": -0.36, "range": "0.04 eV, 12% of their mean size", "signs": "agree"}, "in_rev-vdW-DF2": {"move_off_the_site_Å": 0.05, "height_over_the_clean_face's_outermost_atoms_Å": -2.3, "nearest_neighbours_Å": {"Ir": [2.69, 2.7, 2.7, 2.72, 2.72, 2.77, 2.77, 2.77, 2.78, 2.78, 2.79, 2.79]}, "bader_charge_e": 0.17, "largest_move_of_a_film_atom_Å": 0.06, "it_and_its_neighbours_Å": "Ag 0.00 0.00 -2.30; Ir 1.73 -1.41 -3.80; Ir -0.96 -1.03 0.01; Ir 0.81 1.14 0.01; Ir 0.86 1.11 -4.63; Ir -0.92 -1.07 -4.63; Ir -1.75 1.43 -0.69; Ir 1.74 2.16 -2.24; Ir -1.77 -2.13 -2.24; Ir -2.66 0.39 -3.03; Ir -0.92 2.53 -3.03; Ir 0.83 -2.48 -1.32; Ir 2.60 -0.32 -1.32"}}, {"site_under_the_outermost_atoms_Å": 4.6, "the_guest_lies": "in the site", "formation_energy_eV": {"rev-vdW-DF2": 1.55, "RPBE": 1.64, "BEEF-vdW": 1.64, "r²SCAN+rVV10": 1.59, "range": "0.09 eV, 6% of their mean size", "signs": "agree"}, "in_rev-vdW-DF2": {"move_off_the_site_Å": 0.01, "height_over_the_clean_face's_outermost_atoms_Å": -4.58, "nearest_neighbours_Å": {"Ir": [2.75, 2.75, 2.75, 2.76, 2.76, 2.76, 2.76, 2.77, 2.77, 2.77, 2.78, 2.78]}, "bader_charge_e": 0.14, "largest_move_of_a_film_atom_Å": 0.05, "it_and_its_neighbours_Å": "Ag 0.00 0.00 -4.58; Ir 1.75 -1.43 -6.16; Ir -0.86 -1.08 -2.20; Ir 0.89 1.06 -2.20; Ir -0.88 2.49 -5.37; Ir -2.62 0.36 -5.37; Ir 0.89 1.06 -6.97; Ir -0.86 -1.08 -6.97; Ir 0.87 -2.49 -3.75; Ir 2.62 -0.35 -3.75; Ir -1.76 1.44 -3.00; Ir 1.76 2.15 -4.59; Ir -1.76 -2.15 -4.59"}}], "run_times": ["rev-vdW-DF2 single points on a crystal at several volumes in VASP, 2 runs (1 atoms): 347 to 359 s each on 16 vCPUs (AMD EPYC).", "RPBE single points on a crystal at several volumes in VASP, 2 runs (1 atoms): 27 to 35 s each on 16 vCPUs (AMD EPYC).", "BEEF-vdW single points on a crystal at several volumes in VASP, 2 runs (1 atoms): 226 to 414 s each on 16 vCPUs (AMD EPYC, Intel Xeon).", "r²SCAN+rVV10 single points on a crystal at several volumes in VASP, 2 runs (1 atoms): 80 to 118 s each on 16 vCPUs (AMD EPYC).", "a search with the learned potential PET-MAD, 5 runs (56 atoms): 47 to 61 s each on 16 vCPUs (AMD EPYC).", "rev-vdW-DF2 relaxation of a slab in VASP, with the learned potential PET-MAD choosing the steps, 6 runs (56 atoms): 570 to 1,118 s each on 16 vCPUs (AMD EPYC).", "rev-vdW-DF2 single point on a slab in VASP, with Bader's charges by critic2, 5 runs (56 atoms): 385 to 641 s each on 16 vCPUs (AMD EPYC, Intel Xeon).", "RPBE, BEEF-vdW and r²SCAN+rVV10 single points on a slab in VASP, 5 runs (56 atoms): 2,482 to 3,349 s each on 16 vCPUs (AMD EPYC, Intel Xeon).", "rev-vdW-DF2 test for spin in VASP, 5 runs (56 atoms): 1,288 to 2,200 s each on 16 vCPUs (AMD EPYC, Intel Xeon)."]}